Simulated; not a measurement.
{"material": "MoSi₂N₄ on MoSSe", "family": "stacked monolayers of unlike semiconductors", "design": {"first": "MoSSe", "second": "MoSi2N4"}, "what": "The band offsets of one monolayer on another. The barrier for an electron is the second sheet's conduction edge less the first's, and for a hole the first's valence edge less the second's. Where a sheet's two faces are of different elements, the one named last faces the other sheet. A polar sheet's free structure may be given either way up. No sheet's stability was tested. Structures are Cartesian, in Å.", "method": "Each free sheet is relaxed in r²SCAN+rVV10 within its structure type, after a rough relaxation in PBEsol. Its band edges against the vacuum are HSE06's, with r²SCAN's shift by spin–orbit coupling. A slightly strained common cell, relaxed in r²SCAN+rVV10, adds the dipole that joining makes. It stands for a twisted or incommensurate stack, on which the spacing and binding depend. The sheets' mixing of states and screening of each other are left out, as are excitons, and an alloy is one ordered cell. All is in VASP, without spin polarisation.", "check_against_measurements": {"summary": "No barrier for electrons was scored against a measurement in this family. Five between dichalcogenides of Mo, W or Pt were missed by 0.07 eV on average (Baranowski 2017, Li 2021, Catanzaro 2023, Zhao 2024, Zhang 2025). The one that was found for another sheet, from MoS₂ into BN, is converted from two measurements for holes that disagree (Xing 2020, Huberich 2026), and the calculation is 1.3 eV under their mean. The barrier for holes failed its check, mostly through doubtful measurements that it missed by up to 2.8 eV, as from WSe₂ into SnS₂ (Zribi 2019). It was 0.4 to 0.5 eV too small into BN from three dichalcogenides (Ulstrup 2019, Sushko 2020, Magorrian 2022), and 0.4 too large from MoSe₂ into PbI₂ (Xiao 2020). From WS₂ into GaS it is 0.97 eV, against 0.58 for stoichiometric GaS and 0.92 for a sulphur-poor film (Lu 2021). The least change below is a guess from those misses. No binding energy was checked.", "properties": {"barrier for electrons": {"bar": "unchecked", "least_change_taken_as_resolved": "0.6 eV"}}, "failed": {"barrier for holes": "an error in a change of 1.12 eV, against a bar of 0.35 and 1.07 for predicting no change, mostly through three doubtful measurements among nine"}}, "caution": "Some of these results are doubtful; see the notes after them.", "first": {"name": "MoSSe", "formula": "MoSeS", "structure_type": "trigonal prisms, like MoS₂", "edges_against_the_facing_vacuum_eV": {"r2SCAN": {"valence": -5.475, "conduction": -3.816}, "HSE06": {"valence": -5.696, "conduction": -3.662}, "HSE06_with_spin_orbit_shift": {"valence": -5.606, "conduction": -3.668}}, "edges_in_this_cell's_zone": ["K", "K"], "gap_eV": 1.938, "least_direct_gap_eV": 1.938, "vacuum_rise_from_far_to_facing_side_eV": -0.748, "before_relaxing": {"symbols": ["S", "Mo", "Se"], "cell": [[3.1571, 0.0, 0.0], [-1.57855, 2.734129, 0.0], [0.0, 0.0, 17.374148]], "positions": [[-0.0, 1.822753, 7.0], [0.0, 0.0, 8.576602], [-0.0, 1.822753, 10.374148]]}, "relaxed": {"symbols": ["S", "Mo", "Se"], "cell": [[3.239897, 0.0, 0.0], [-1.619949, 2.805833, 0.0], [0.0, 0.0, 17.215508]], "positions": [[-0.0, 1.870555, 7.0], [-0.0, 0.0, 8.522285], [-0.0, 1.870555, 10.215508]]}}, "second": {"name": "MoSi2N4", "formula": "MoSi2N4", "structure_type": "seven planes, like MoSi₂N₄", "edges_against_the_facing_vacuum_eV": {"r2SCAN": {"valence": -5.444, "conduction": -3.516}, "HSE06": {"valence": -5.892, "conduction": -3.493}, "HSE06_with_spin_orbit_shift": {"valence": -5.893, "conduction": -3.497}}, "edges_in_this_cell's_zone": ["Γ", "K"], "gap_eV": 2.396, "least_direct_gap_eV": 2.538, "vacuum_rise_from_far_to_facing_side_eV": -0.0, "before_relaxing": {"symbols": ["N", "Si", "N", "Mo", "N", "Si", "N"], "cell": [[2.9484, 0.0, 0.0], [-1.4742, 2.553389, 0.0], [0.0, 0.0, 21.283563]], "positions": [[1.4742, 0.85113, 7.0], [0.0, 1.70226, 7.643982], [0.0, 1.70226, 9.463982], [0.0, 0.0, 10.641782], [0.0, 1.70226, 11.819581], [0.0, 1.70226, 13.639581], [1.4742, 0.85113, 14.283563]]}, "relaxed": {"symbols": ["N", "Si", "N", "Mo", "N", "Si", "N"], "cell": [[2.891217, 0.0, 0.0], [-1.445609, 2.503867, 0.0], [0.0, 0.0, 20.957404]], "positions": [[1.445609, 0.834622, 7.0], [0.0, 1.669245, 7.495911], [0.0, 1.669245, 9.231317], [0.0, -0.0, 10.478702], [0.0, 1.669245, 11.726088], [0.0, 1.669245, 13.461494], [1.445609, 0.834622, 13.957404]]}}, "alignment": "type I, with both carriers lowest in MoSSe", "barriers_from_first_into_second_eV": {"electron": 0.019, "hole": 0.439}, "stack": {"principal_strains": [[0.0153, 0.0153], [-0.0147, -0.0147]], "spacing_A": 3.376, "rigid_binding_meV_per_A2": 18.95, "rise_of_second_sheet_by_the_dipole_eV": -0.151, "before_relaxing": {"symbols": ["S", "Mo", "Se", "S", "Mo", "Se", "S", "Mo", "Se", "N", "Si", "N", "Mo", "N", "Si", "N", "N", "Si", "N", "Mo", "N", "Si", "N", "N", "Si", "N", "Mo", "N", "Si", "N", "N", "Si", "N", "Mo", "N", "Si", "N"], "cell": [[5.69769, 0.0, 0.0], [-2.848844, 4.934344, 0.0], [0.0, 0.0, 27.304912]], "positions": [[1.89923, 3.289562, 7.0], [1e-06, 3.289563, 8.522285], [1.89923, 3.289562, 10.215508], [1.89923, -0.0, 7.0], [0.0, 0.0, 8.522285], [1.89923, -0.0, 10.215508], [-0.949615, 1.644781, 7.0], [2.848845, 1.644781, 8.522285], [-0.949615, 1.644781, 10.215508], [4.583267, 0.99239, 20.304912], [0.31, 1.814781, 19.809001], [0.31, 1.814781, 18.073595], [-1.114422, 2.637172, 16.82621], [0.31, 1.814781, 15.578824], [0.31, 1.814781, 13.843418], [4.583267, 0.99239, 13.347508], [1.734422, 0.99239, 20.304912], [3.158845, 1.814781, 19.809001], [3.158845, 1.814781, 18.073595], [1.734423, 2.637172, 16.82621], [3.158845, 1.814781, 15.578824], [3.158845, 1.814781, 13.843418], [1.734422, 0.99239, 13.347508], [3.158845, 3.459562, 20.304912], [-1.114421, 4.281953, 19.809001], [-1.114421, 4.281953, 18.073595], [0.31, 0.17, 16.82621], [-1.114421, 4.281953, 15.578824], [-1.114421, 4.281953, 13.843418], [3.158845, 3.459562, 13.347508], [0.31, 3.459562, 20.304912], [1.734423, 4.281953, 19.809001], [1.734423, 4.281953, 18.073595], [3.158845, 0.17, 16.82621], [1.734423, 4.281953, 15.578824], [1.734423, 4.281953, 13.843418], [0.31, 3.459562, 13.347508]]}, "relaxed": {"symbols": ["S", "Mo", "Se", "S", "Mo", "Se", "S", "Mo", "Se", "N", "Si", "N", "Mo", "N", "Si", "N", "N", "Si", "N", "Mo", "N", "Si", "N", "N", "Si", "N", "Mo", "N", "Si", "N", "N", "Si", "N", "Mo", "N", "Si", "N"], "cell": [[5.69769, 0.0, 0.0], [-2.848844, 4.934344, 0.0], [0.0, 0.0, 27.55466]], "positions": [[1.899739, 3.289246, 7.00014], [-3e-06, 3.289606, 8.503841], [1.895536, 3.289365, 10.184367], [1.898387, 0.00047, 7.000177], [-0.000525, -0.000614, 8.507753], [1.899937, -0.004947, 10.183216], [4.747159, 1.643918, 7.0], [2.848, 1.644591, 8.508032], [4.749751, 1.649255, 10.181237], [4.583184, 0.992867, 20.554527], [0.310155, 1.815284, 20.044411], [0.309396, 1.814423, 18.312839], [-1.115041, 2.637192, 17.056117], [0.309297, 1.815096, 15.79881], [0.310562, 1.815309, 14.070052], [4.583662, 0.989952, 13.563493], [1.734327, 0.992871, 20.55466], [3.159009, 1.815308, 20.044474], [3.158411, 1.81448, 18.31295], [1.733777, 2.636805, 17.056504], [3.158314, 1.814998, 15.799095], [3.160506, 1.815328, 14.070751], [1.735092, 0.995498, 13.560014], [3.158766, 3.460058, 20.554605], [-1.114279, 4.282521, 20.04439], [-1.114941, 4.281865, 18.312713], [0.309368, 0.169714, 17.05565], [-1.114545, 4.281994, 15.797638], [-1.112499, 4.283091, 14.06798], [3.161786, 3.459583, 13.557802], [0.309913, 3.460051, 20.554399], [1.73461, 4.282516, 20.044387], [1.73398, 4.281727, 18.312793], [3.158341, 0.169738, 17.055874], [1.733863, 4.280246, 15.798308], [1.736065, 4.280323, 14.06919], [0.310159, 3.459324, 13.555409]]}}, "notes_on_the_results": {"warnings": ["One barrier is too near zero for this method to settle the type of alignment."]}, "run_times": ["r²SCAN+rVV10 relaxation of a free sheet in VASP, on 10×10 k-points (3 atoms): 259 s on 16 vCPUs (AMD EPYC).", "r²SCAN and HSE06 bands of a free sheet in VASP, on 18×18 k-points, 2 runs (3 to 7 atoms): 279 to 652 s each on 16 vCPUs (AMD EPYC, Intel Xeon).", "r²SCAN bands of a free sheet with spin–orbit coupling in VASP, on 36×36 k-points, 2 runs (3 to 7 atoms): 435 to 865 s each on 16 vCPUs (AMD EPYC, Intel Xeon).", "r²SCAN+rVV10 relaxation of a free sheet in VASP, on 11×11 k-points (7 atoms): 274 s on 16 vCPUs (AMD EPYC).", "r²SCAN+rVV10 search for the stack's spacing in VASP, on 4×4 k-points (37 atoms): 582 s on 16 vCPUs (Intel Xeon).", "r²SCAN+rVV10 relaxation of the stack in VASP, on 4×4 k-points (37 atoms): 917 s on 16 vCPUs (AMD EPYC).", "r²SCAN+rVV10 energy and dipole of the stack in VASP, on 4×4 k-points (37 atoms): 225 s on 16 vCPUs (AMD EPYC).", "r²SCAN+rVV10 energy and dipole of the stack's lower sheet in VASP, on 4×4 k-points (9 atoms): 145 s on 16 vCPUs (AMD EPYC).", "r²SCAN+rVV10 energy and dipole of the stack's upper sheet in VASP, on 4×4 k-points (28 atoms): 205 s on 16 vCPUs (AMD EPYC)."]}